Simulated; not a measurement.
{"material": "amorphous B₁O₁.₀₉N₀.₂₇ on monolayer MoSe₂", "family": "amorphous insulators on monolayer channels", "design": {"channel": "MoSe2", "host": "B", "guest": null, "share": 0.4, "nitrogen": 0.2}, "what": "one periodic stack of amorphous B₁O₁.₀₉N₀.₂₇ and monolayer MoSe₂, with two interfaces", "formula": "Mo12B67H8N19O76Se24", "method": "A stack is periodic, with one perfect trigonal prismatic sheet of 12 formula units between the two faces of a film of the insulator. The film was melted and quenched alone by the learned potential PET-MAD, with every mass set to 25 u, and four hydrogens on each face, which extra anions balance (two H₂O in an oxide). Restraints kept it within 21 Å, the anions apart, and each hydrogen on an anion near its face. That potential, with D3's dispersion, laid the sheet on the film and set the stack's height. Then r²SCAN+rVV10 relaxed its atoms for up to about eight steps at Γ, and r²SCAN at one other k-point lined up the sheet and the film's middle by the potentials at their atoms. The insulator's edges are medians over 6 cells of the glass alone, which PET-MAD quenched and r²SCAN relaxed. They are from PBE0 with 1/ε∞ of exact exchange, in one snapshot of PET-MAD's zero-point and 300 K vibrations. The sheet is cut from the 2H crystal, as r²SCAN+rVV10 relaxes that. Its edges are the free sheet's in HSE06, each moved as spin–orbit coupling moves r²SCAN's. The code is our DFT code, but for the crystal, the spin–orbit shifts and the glass's ε∞, which are VASP's.", "check_against_measurements": {"summary": "This method failed its check, against 20 barriers for holes by photoemission on MoS₂ and WS₂ of one or more layers. A change of insulator was 1.31 eV off (root mean square), where 0.5 was allowed and predicting no change gives 1.28. The values were 1.0 eV off, and the worst, one each of TiO₂ and ZnO, 2.5 eV. Three changes of channel on silica were 0.95 eV off, against 0.57. Six conduction edges by internal photoemission were from 0.4 eV too low to 1.4 eV too high. These figures are from before hydrogen was tethered to the anions in the melt. The channel's gap, which the barrier for electrons subtracts, is unchecked, as are the density, the permittivity and the bonds.", "properties": {}}, "caveats": ["The barriers rest on the dipoles of the film's faces, which the potential and the assumed amount of hydrogen set, and the standard errors leave that out. The potential feels no long-range field, and nothing keeps a film unpolarised. So a stack's barriers are for the film's middle, between faces whose own can differ by 2 eV. An insulator that is grown on a sheet may meet it quite differently, and its screening of the sheet's gap isn't included.", "A stack has a gap if r²SCAN gives it over 0.3 eV at its one k-point. The others are averaged in, and the mean is unsound if they are the majority.", "By our own rule, a cell is partly crystallised if its cations' strongest Bragg peak is over half a perfect crystal's. Glassy ones have 0.15 to 0.4 of it, and some lie between.", "The hybrid's gaps of these glasses can miss those of real films by about 2 eV either way. Silica's is 9.9 eV against a measured 8.9 (Afanas'ev and Stesmans, 2000).", "The quick quench leaves defects in some films, such as molecules of water, or silicon with under four anions."], "this_stack": {"electron_barrier_ev": 3.191, "hole_barrier_ev": 3.379, "r2scan_gap_at_one_k_point_ev": 2.006}, "mean_of_all_stacks": {"electron_barrier_ev": 2.953, "hole_barrier_ev": 3.617, "percent_with_a_gap": 81.25}, "partly_crystallised": false, "strongest_bragg_peak_of_the_cations": 0.134, "closest_pair_across_without_hydrogen": {"atoms": "Se–O", "angstrom": 3.03}, "hydrogens_on_no_anion": 0, "oxygens_with_two_or_more_hydrogens": 1, "quench_ps": 15.3, "structure_from_learned_potential": {"lattice_angstrom": [[11.46, 0.0, 0.0], [-5.73, 9.924, 0.0], [0.0, 0.0, 28.629]], "sites_fractional": [["Mo", 0.1569, 0.6571, 0.0598], ["Se", 0.8221, 0.3231, 0.002], ["Se", 0.8225, 0.3227, 0.1168], ["Mo", 0.3235, 0.991, 0.0586], ["Se", 0.9904, 0.6559, 0.0029], ["Se", 0.9894, 0.6577, 0.1173], ["Mo", 0.1567, 0.1584, 0.0579], ["Se", 0.8231, 0.8232, 0.0009], ["Se", 0.8232, 0.8244, 0.1166], ["Mo", 0.323, 0.4907, 0.0589], ["Se", 0.9891, 0.158, 0.0005], ["Se", 0.9902, 0.1568, 0.1162], ["Mo", 0.49, 0.8238, 0.059], ["Se", 0.1562, 0.4912, 0.0014], ["Se", 0.1565, 0.49, 0.1171], ["Mo", 0.4898, 0.3244, 0.0587], ["Se", 0.1565, 0.9899, 0.0006], ["Se", 0.1568, 0.9931, 0.1156], ["Mo", 0.6565, 0.6572, 0.059], ["Se", 0.324, 0.3255, 0.0006], ["Se", 0.3223, 0.3234, 0.1162], ["Mo", 0.8235, 0.9905, 0.0585], ["Se", 0.4899, 0.6575, 0.0011], ["Se", 0.4897, 0.6571, 0.1168], ["Mo", 0.6562, 0.1566, 0.0591], ["Se", 0.3226, 0.8228, 0.0013], ["Se", 0.324, 0.8254, 0.1168], ["Mo", 0.8222, 0.4897, 0.0598], ["Se", 0.4905, 0.1574, 0.0009], ["Se", 0.4894, 0.1577, 0.1165], ["Mo", 0.9897, 0.8241, 0.059], ["Se", 0.6575, 0.4908, 0.0013], ["Se", 0.655, 0.4903, 0.117], ["Mo", 0.9897, 0.3238, 0.0592], ["Se", 0.6561, 0.9902, 0.001], ["Se", 0.6573, 0.9904, 0.1165], ["O", 0.8518, 0.0519, 0.6871], ["N", 0.7478, 0.3165, 0.3887], ["B", 0.1327, 0.7884, 0.6836], ["B", 0.4307, 0.5449, 0.3773], ["O", 0.9653, 0.7534, 0.3466], ["O", 0.8825, 0.5155, 0.8318], ["O", 0.0785, 0.2995, 0.8694], ["B", 0.2787, 0.6571, 0.8444], ["B", 0.5547, 0.2383, 0.5834], ["N", 0.379, 0.973, 0.3615], ["O", 0.2381, 0.1416, 0.6391], ["O", 0.2314, 0.2164, 0.5635], ["B", 0.9164, 0.5332, 0.8778], ["O", 0.358, 0.9721, 0.4769], ["B", 0.5684, 0.9018, 0.4727], ["O", 0.6181, 0.9994, 0.3662], ["B", 0.0792, 0.4597, 0.2339], ["N", 0.1999, 0.9326, 0.6722], ["B", 0.6526, 0.3294, 0.237], ["O", 0.7105, 0.148, 0.6764], ["B", 0.0457, 0.4313, 0.5594], ["N", 0.5446, 0.5698, 0.3584], ["B", 0.967, 0.6352, 0.7403], ["B", 0.7149, 0.0021, 0.4017], ["B", 0.7093, 0.1014, 0.8492], ["O", 0.6384, 0.8977, 0.4364], ["O", 0.6335, 0.2264, 0.6158], ["B", 0.4856, 0.9322, 0.3637], ["O", 0.4297, 0.2195, 0.5906], ["N", 0.4238, 0.7555, 0.8467], ["B", 0.2589, 0.6472, 0.6678], ["B", 0.9467, 0.0141, 0.381], ["N", 0.2798, 0.1066, 0.243], ["O", 0.1471, 0.0994, 0.8302], ["B", 0.6298, 0.306, 0.3662], ["B", 0.9096, 0.4388, 0.2312], ["N", 0.5072, 0.474, 0.7916], ["O", 0.6301, 0.9928, 0.5105], ["O", 0.3904, 0.5018, 0.6578], ["O", 0.5238, 0.2547, 0.2414], ["O", 0.8186, 0.9797, 0.3804], ["O", 0.0276, 0.0035, 0.6767], ["B", 0.1489, 0.0257, 0.6622], ["B", 0.8139, 0.4583, 0.376], ["O", 0.84, 0.1866, 0.8643], ["N", 0.0708, 0.0986, 0.4107], ["N", 0.4668, 0.0595, 0.6686], ["B", 0.1616, 0.667, 0.549], ["O", 0.3357, 0.2621, 0.8759], ["O", 0.9558, 0.6556, 0.8995], ["B", 0.9845, 0.7751, 0.8855], ["B", 0.2919, 0.826, 0.3637], ["O", 0.3411, 0.3609, 0.2445], ["O", 0.3925, 0.7912, 0.3632], ["B", 0.4365, 0.6225, 0.6342], ["B", 0.0237, 0.6851, 0.3637], ["O", 0.119, 0.8959, 0.2898], ["O", 0.9576, 0.3493, 0.2208], ["O", 0.5034, 0.2167, 0.3557], ["O", 0.1982, 0.7218, 0.6716], ["O", 0.0387, 0.556, 0.241], ["O", 0.1915, 0.6722, 0.8154], ["B", 0.2162, 0.3569, 0.242], ["O", 0.0107, 0.7285, 0.7055], ["O", 0.4483, 0.8266, 0.2271], ["B", 0.6618, 0.8385, 0.6284], ["B", 0.3162, 0.0596, 0.4671], ["O", 0.0667, 0.4325, 0.8074], ["B", 0.0062, 0.085, 0.2372], ["O", 0.1858, 0.0303, 0.4665], ["N", 0.3147, 0.51, 0.397], ["O", 0.7276, 0.5906, 0.8312], ["O", 0.9483, 0.0592, 0.8693], ["O", 0.8823, 0.0772, 0.2384], ["O", 0.0557, 0.4182, 0.5122], ["B", 0.1422, 0.9697, 0.2473], ["B", 0.493, 0.8907, 0.865], ["B", 0.5996, 0.1432, 0.6548], ["B", 0.2772, 0.1949, 0.8346], ["O", 0.6014, 0.6979, 0.8279], ["O", 0.5561, 0.2203, 0.8775], ["O", 0.7805, 0.1336, 0.4247], ["O", 0.6092, 0.3983, 0.4739], ["N", 0.5701, 0.6979, 0.6172], ["O", 0.1626, 0.8685, 0.2124], ["B", 0.5181, 0.9616, 0.234], ["N", 0.743, 0.6229, 0.5888], ["B", 0.7762, 0.5644, 0.5589], ["O", 0.2718, 0.1146, 0.3667], ["B", 0.6245, 0.5201, 0.3555], ["B", 0.4126, 0.1235, 0.2403], ["O", 0.3605, 0.2291, 0.7968], ["O", 0.4179, 0.9367, 0.8863], ["B", 0.4881, 0.3398, 0.7955], ["B", 0.602, 0.2337, 0.8323], ["B", 0.956, 0.0628, 0.6604], ["B", 0.952, 0.1961, 0.5885], ["O", 0.1647, 0.2203, 0.4853], ["O", 0.8494, 0.6092, 0.7622], ["B", 0.7001, 0.7071, 0.6065], ["B", 0.1231, 0.4218, 0.8483], ["O", 0.9436, 0.5541, 0.3799], ["B", 0.482, 0.6927, 0.8192], ["N", 0.7787, 0.4131, 0.2342], ["N", 0.1279, 0.2121, 0.2407], ["N", 0.0224, 0.9899, 0.3429], ["O", 0.433, 0.8178, 0.478], ["O", 0.0783, 0.4004, 0.4317], ["N", 0.2325, 0.7652, 0.5225], ["B", 0.1976, 0.4546, 0.416], ["O", 0.2325, 0.5346, 0.8669], ["O", 0.3262, 0.4202, 0.7342], ["B", 0.0391, 0.0181, 0.8583], ["B", 0.2579, 0.2186, 0.2427], ["O", 0.6605, 0.1613, 0.8196], ["O", 0.9223, 0.4388, 0.9036], ["B", 0.302, 0.1937, 0.5982], ["B", 0.3386, 0.8507, 0.4932], ["B", 0.4708, 0.3064, 0.4775], ["B", 0.9568, 0.181, 0.8667], ["O", 0.0188, 0.337, 0.5913], ["O", 0.4195, 0.188, 0.4546], ["O", 0.0356, 0.5721, 0.7533], ["O", 0.7836, 0.8458, 0.6166], ["B", 0.3816, 0.0974, 0.3618], ["O", 0.9944, 0.1376, 0.6208], ["B", 0.9946, 0.383, 0.4706], ["O", 0.3559, 0.6809, 0.634], ["B", 0.8167, 0.5685, 0.8071], ["O", 0.6068, 0.2712, 0.5384], ["B", 0.7937, 0.2544, 0.423], ["O", 0.8651, 0.3398, 0.4611], ["O", 0.6959, 0.8543, 0.2294], ["B", 0.3111, 0.4844, 0.6961], ["B", 0.135, 0.1163, 0.4551], ["O", 0.1993, 0.4666, 0.2412], ["O", 0.641, 0.9328, 0.6476], ["B", 0.0947, 0.5579, 0.792], ["O", 0.1595, 0.7361, 0.3685], ["B", 0.0319, 0.8792, 0.3245], ["B", 0.745, 0.0612, 0.5314], ["O", 0.3997, 0.6081, 0.7841], ["O", 0.7951, 0.4932, 0.5272], ["B", 0.671, 0.3835, 0.512], ["O", 0.0857, 0.562, 0.5752], ["O", 0.6335, 0.9705, 0.8617], ["O", 0.5959, 0.3211, 0.801], ["B", 0.6146, 0.5892, 0.816], ["O", 0.6559, 0.0371, 0.2385], ["B", 0.1389, 0.0733, 0.372], ["O", 0.432, 0.0158, 0.2357], ["O", 0.0238, 0.9746, 0.2328], ["O", 0.2332, 0.5441, 0.6984], ["N", 0.6945, 0.4557, 0.354], ["B", 0.3398, 0.9973, 0.669], ["B", 0.7478, 0.9904, 0.2357], ["N", 0.8507, 0.1255, 0.5557], ["B", 0.7372, 0.047, 0.6711], ["B", 0.2641, 0.258, 0.5188], ["N", 0.0165, 0.8931, 0.8739], ["O", 0.3969, 0.3402, 0.5059], ["B", 0.4071, 0.4972, 0.7698], ["H", 0.2577, 0.893, 0.2157], ["H", 0.7658, 0.831, 0.2275], ["H", 0.5071, 0.7885, 0.2255], ["H", 0.111, 0.7769, 0.2249], ["H", 0.4663, 0.0323, 0.8935], ["H", 0.4999, 0.2598, 0.8839], ["H", 0.885, 0.3514, 0.8881], ["H", 0.274, 0.248, 0.901]]}, "structure_after_r2scan": {"lattice_angstrom": [[11.46, 0.0, 0.0], [-5.73, 9.924, 0.0], [0.0, 0.0, 28.629]], "sites_fractional": [["Mo", 0.1387, 0.6102, 0.0563], ["Se", 0.8045, 0.2771, 0.9974], ["Se", 0.8047, 0.2755, 0.1134], ["Mo", 0.3047, 0.9435, 0.0555], ["Se", 0.9724, 0.6106, 0.9995], ["Se", 0.9713, 0.6099, 0.1145], ["Mo", 0.1377, 0.1102, 0.0549], ["Se", 0.8055, 0.7766, 0.9976], ["Se", 0.8046, 0.7775, 0.1137], ["Mo", 0.3049, 0.4439, 0.0553], ["Se", 0.9712, 0.1103, 0.9968], ["Se", 0.9717, 0.1102, 0.1133], ["Mo", 0.4719, 0.7766, 0.0552], ["Se", 0.1379, 0.4444, 0.9974], ["Se", 0.1382, 0.4426, 0.1135], ["Mo", 0.4717, 0.2774, 0.0554], ["Se", 0.1378, 0.9424, 0.9973], ["Se", 0.139, 0.9458, 0.1135], ["Mo", 0.6382, 0.61, 0.0556], ["Se", 0.3051, 0.2773, 0.9972], ["Se", 0.304, 0.2766, 0.1131], ["Mo", 0.805, 0.9438, 0.0552], ["Se", 0.4719, 0.6101, 0.9971], ["Se", 0.4714, 0.6101, 0.1135], ["Mo", 0.6382, 0.1098, 0.0553], ["Se", 0.304, 0.7761, 0.9974], ["Se", 0.3067, 0.7776, 0.1134], ["Mo", 0.8044, 0.443, 0.0561], ["Se", 0.4716, 0.1104, 0.9976], ["Se", 0.4717, 0.1105, 0.1135], ["Mo", 0.9719, 0.7775, 0.0563], ["Se", 0.6391, 0.4439, 0.9975], ["Se", 0.6374, 0.4433, 0.114], ["Mo", 0.9714, 0.2766, 0.0553], ["Se", 0.6382, 0.9435, 0.997], ["Se", 0.6382, 0.9431, 0.1132], ["O", 0.8342, 0.1103, 0.694], ["N", 0.7828, 0.2705, 0.3888], ["B", 0.1101, 0.8438, 0.6884], ["B", 0.4812, 0.4995, 0.3729], ["O", 0.0074, 0.707, 0.3477], ["O", 0.8606, 0.5691, 0.8345], ["O", 0.0442, 0.335, 0.8674], ["B", 0.2458, 0.6952, 0.8451], ["B", 0.5487, 0.3198, 0.5982], ["N", 0.4168, 0.9173, 0.3613], ["O", 0.2267, 0.2029, 0.6498], ["O", 0.2114, 0.2181, 0.5688], ["B", 0.9009, 0.583, 0.8798], ["O", 0.442, 0.0261, 0.4668], ["B", 0.6265, 0.8957, 0.4739], ["O", 0.6559, 0.9535, 0.372], ["B", 0.0857, 0.4009, 0.2256], ["N", 0.181, 0.9894, 0.6801], ["B", 0.6657, 0.2768, 0.2352], ["O", 0.6909, 0.2063, 0.6898], ["B", 0.0895, 0.4716, 0.5473], ["N", 0.5918, 0.5298, 0.3496], ["B", 0.9391, 0.6853, 0.7426], ["B", 0.7616, 0.9634, 0.4046], ["B", 0.6725, 0.1403, 0.8534], ["O", 0.7006, 0.871, 0.4438], ["O", 0.6201, 0.2946, 0.6302], ["B", 0.5246, 0.88, 0.3664], ["O", 0.4277, 0.3109, 0.606], ["N", 0.39, 0.7948, 0.8491], ["B", 0.2436, 0.7112, 0.6705], ["B", 0.9871, 0.9739, 0.382], ["N", 0.2937, 0.0518, 0.239], ["O", 0.1138, 0.139, 0.8257], ["B", 0.6631, 0.2541, 0.3664], ["B", 0.9184, 0.3851, 0.2264], ["N", 0.4809, 0.5216, 0.7934], ["O", 0.6809, 0.9639, 0.5166], ["O", 0.3859, 0.5773, 0.6588], ["O", 0.5371, 0.1999, 0.2404], ["O", 0.8585, 0.9383, 0.3803], ["O", 0.0116, 0.0633, 0.6853], ["B", 0.1336, 0.0858, 0.6714], ["B", 0.8486, 0.4078, 0.372], ["O", 0.806, 0.2219, 0.8666], ["N", 0.107, 0.0579, 0.4131], ["N", 0.4488, 0.1198, 0.6798], ["B", 0.2105, 0.7097, 0.5294], ["O", 0.2958, 0.3042, 0.8731], ["O", 0.9546, 0.7073, 0.9019], ["B", 0.9762, 0.8252, 0.8873], ["B", 0.3319, 0.7705, 0.362], ["O", 0.3509, 0.3047, 0.2363], ["O", 0.4347, 0.738, 0.3634], ["B", 0.4302, 0.7009, 0.6374], ["B", 0.0636, 0.6333, 0.361], ["O", 0.149, 0.8473, 0.2887], ["O", 0.9603, 0.2912, 0.2154], ["O", 0.5348, 0.1629, 0.3598], ["O", 0.1732, 0.776, 0.6748], ["O", 0.0505, 0.5011, 0.2333], ["O", 0.1587, 0.7117, 0.8166], ["B", 0.2242, 0.2974, 0.2337], ["O", 0.9858, 0.7819, 0.7087], ["O", 0.458, 0.7697, 0.2238], ["B", 0.6568, 0.9181, 0.6281], ["B", 0.3774, 0.0983, 0.4659], ["O", 0.0328, 0.4724, 0.8069], ["B", 0.0171, 0.0249, 0.2355], ["O", 0.245, 0.0486, 0.475], ["N", 0.3684, 0.4529, 0.3964], ["O", 0.6987, 0.6346, 0.8346], ["O", 0.9157, 0.0947, 0.8662], ["O", 0.8927, 0.0163, 0.2365], ["O", 0.1153, 0.44, 0.5037], ["B", 0.1594, 0.9157, 0.2459], ["B", 0.4537, 0.9283, 0.8682], ["B", 0.5827, 0.2056, 0.6673], ["B", 0.2422, 0.2376, 0.8311], ["O", 0.5722, 0.7421, 0.8318], ["O", 0.5076, 0.2527, 0.8809], ["O", 0.8315, 0.0999, 0.4253], ["O", 0.5948, 0.4543, 0.4832], ["N", 0.5623, 0.7769, 0.6193], ["O", 0.1723, 0.8116, 0.2094], ["B", 0.5297, 0.9047, 0.2309], ["N", 0.7302, 0.6872, 0.6006], ["B", 0.7681, 0.6402, 0.5676], ["O", 0.3066, 0.0511, 0.3774], ["B", 0.6653, 0.4722, 0.3479], ["B", 0.4265, 0.0688, 0.2371], ["O", 0.3303, 0.2775, 0.7946], ["O", 0.3729, 0.9697, 0.8881], ["B", 0.4589, 0.3867, 0.7972], ["B", 0.5631, 0.2733, 0.837], ["B", 0.9421, 0.1245, 0.6687], ["B", 0.9685, 0.2504, 0.5894], ["O", 0.1393, 0.1747, 0.4899], ["O", 0.8235, 0.6619, 0.7655], ["B", 0.6911, 0.7793, 0.6125], ["B", 0.0897, 0.4588, 0.8473], ["O", 0.9798, 0.5011, 0.375], ["B", 0.4533, 0.7369, 0.822], ["N", 0.7907, 0.3665, 0.2319], ["N", 0.1384, 0.1529, 0.2354], ["N", 0.0645, 0.9431, 0.3469], ["O", 0.4944, 0.8546, 0.4669], ["O", 0.1318, 0.3771, 0.427], ["N", 0.2885, 0.8114, 0.5051], ["B", 0.2512, 0.4182, 0.4129], ["O", 0.2002, 0.5702, 0.866], ["O", 0.3113, 0.4768, 0.7323], ["B", 0.0102, 0.0576, 0.8556], ["B", 0.27, 0.1625, 0.2371], ["O", 0.6258, 0.2045, 0.825], ["O", 0.9002, 0.4813, 0.9035], ["B", 0.2912, 0.2453, 0.6082], ["B", 0.4063, 0.8969, 0.4807], ["B", 0.468, 0.3382, 0.4815], ["B", 0.9225, 0.2159, 0.8656], ["O", 0.0451, 0.391, 0.5843], ["O", 0.4606, 0.2345, 0.4564], ["O", 0.0037, 0.6172, 0.7542], ["O", 0.7777, 0.9197, 0.6193], ["B", 0.4171, 0.0398, 0.3661], ["O", 0.9881, 0.2086, 0.6316], ["B", 0.0499, 0.3727, 0.4647], ["O", 0.3482, 0.7578, 0.6391], ["B", 0.7917, 0.6192, 0.8105], ["O", 0.6056, 0.3562, 0.5542], ["B", 0.8404, 0.2186, 0.4224], ["O", 0.9185, 0.3146, 0.4569], ["O", 0.7033, 0.793, 0.2302], ["B", 0.2993, 0.548, 0.6958], ["B", 0.1586, 0.0941, 0.4591], ["O", 0.2055, 0.4058, 0.2311], ["O", 0.6404, 0.0185, 0.6445], ["B", 0.0614, 0.5992, 0.7926], ["O", 0.1988, 0.6781, 0.3643], ["B", 0.0702, 0.8329, 0.3258], ["B", 0.7871, 0.0663, 0.5343], ["O", 0.3773, 0.6586, 0.7844], ["O", 0.7844, 0.5739, 0.5333], ["B", 0.6592, 0.4583, 0.5231], ["O", 0.1272, 0.6066, 0.5549], ["O", 0.5943, 0.0107, 0.8667], ["O", 0.5632, 0.3651, 0.8063], ["B", 0.5865, 0.6345, 0.8192], ["O", 0.6673, 0.9783, 0.2369], ["B", 0.1763, 0.0209, 0.3783], ["O", 0.4462, 0.9616, 0.2314], ["O", 0.036, 0.9151, 0.2348], ["O", 0.2171, 0.603, 0.6987], ["N", 0.7287, 0.4008, 0.3488], ["B", 0.3217, 0.0547, 0.6786], ["B", 0.7578, 0.9299, 0.2349], ["N", 0.8814, 0.169, 0.5545], ["B", 0.7257, 0.1153, 0.6764], ["B", 0.2404, 0.2411, 0.5225], ["N", 0.9977, 0.9388, 0.8737], ["O", 0.3677, 0.3352, 0.5078], ["B", 0.3857, 0.5486, 0.7698], ["H", 0.2667, 0.8328, 0.2109], ["H", 0.771, 0.7666, 0.2289], ["H", 0.5147, 0.7292, 0.2239], ["H", 0.1197, 0.7185, 0.2207], ["H", 0.4183, 0.065, 0.8956], ["H", 0.451, 0.2926, 0.8863], ["H", 0.8547, 0.3946, 0.8874], ["H", 0.231, 0.2909, 0.8969]]}, "definitions": "The barrier for holes is the channel's valence edge less the insulator's, and that for electrons is the insulator's conduction edge less the channel's. By our own rule, the glass's valence edge passes over one filled level for every 20 anions, which in oxides usually puts it 0.2 to 0.7 eV under the highest, and with nitrogen can put it further. Its conduction edge passes over up to as many empty levels that are spread over fewer than ten atoms.", "run_times": ["r²SCAN and HSE06 on the channel in our DFT code, 2 runs (3 to 12 atoms): 10 to 58 s each on 16 vCPUs (AMD EPYC).", "melt, quench and vibrations of the glass with PET-MAD, 6 runs (137 atoms): 1,628 to 3,449 s each on 4 vCPUs (AMD EPYC, Intel Xeon).", "r²SCAN relaxation of the glass in our DFT code, 6 runs (137 atoms): 357 to 791 s each on 16 vCPUs (AMD EPYC, Intel Xeon).", "levels of the glass in our DFT code, once with HSE06 and twice with dielectric-dependent PBE0, 6 runs (137 atoms): 206 to 301 s each on 16 vCPUs (AMD EPYC).", "melt and quench of the film with PET-MAD, 16 runs (170 atoms): 2,036 to 6,498 s each on 4 vCPUs (AMD EPYC, Intel Xeon).", "relaxation of the sheet on the film with PET-MAD and D3, 16 runs (206 atoms): 356 to 1,137 s each on 4 vCPUs (AMD EPYC, Intel Xeon).", "r²SCAN+rVV10 relaxation of the stack in our DFT code, 16 runs (206 atoms): 74 to 151 s each on 16 vCPUs (AMD EPYC, Intel Xeon)."]}